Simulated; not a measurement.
{"molecule": "FeBr2(CO)4", "what": "The cross section and rate for the ionisation of dibromotetracarbonyliron by electrons, with its polarisability, in the gas", "formula": "C4Br2FeO4", "ligands": {"CO": "carbonyl"}, "about": "Each species is calculated as one molecule in vacuum, in its lowest form found. Molecules are chosen to fill series, and some have never been made.", "series": ["The ions of MBr2(CO)4, in the gas", "The ions of Fe(CO)4X2, in the gas", "The ions of FeBrₙ(CO)4, in the gas", "The ions of FeBr2(CO)ₙ, in the gas"], "method": {"structure": "The lowest form found of the neutral, a singlet, from starts that the learned potential OrbMol-v2 proposed. It was relaxed in ωB97X-D3(BJ), in PySCF.", "cross_section": "The binary-encounter-Bethe (BEB) model of Kim and Rudd (Phys. Rev. A 50, 3954), a formula with no fitted constant, on the binding and kinetic energies of Hartree–Fock orbitals from PySCF 2.15.1. Those are in def2-TZVP. The level with the largest share (56%) of the orbital that ωB97X-D3(BJ)'s ion lacks is moved to ωB97M-V's vertical ionisation energy, as is any that lies above that, and the others keep Hartree–Fock's energies, which are often too deep. The rates depend strongly on those levels, so they're rougher than the peak. It's the total over all the ions that a collision gives, but leaves out excitation followed by autoionisation. Orbitals of like energies are listed together. Atoms beyond Ne have that basis uncontracted, and SBKJC core potentials, after Huo and Kim (Chem. Phys. Lett. 319, 576). Ionisation from those cores is left out.", "on_G₀W₀'s_levels": "The same sum, on ωB97X-D3(BJ)'s orbitals in that basis, with their binding energies from PySCF's G₀W₀ (density-fitted, by analytic continuation), and with no level moved. Each estimates a band of the photoelectron spectrum, without spin–orbit coupling, though beyond about 20 eV a real band often breaks up into satellites. Levels that DFT puts deeper than 40 eV only keep DFT's energies, and are marked so. A level's make-up is Löwdin's, in the free atoms' orbitals.", "dipole_and_polarisability": "ωB97M-V without its VV10 term, in PySCF, with all electrons in x2c-TZVPPall and diffuse functions. The polarisability is the electronic part alone, from the dipole in small static fields."}, "checks_against_measurements": ["On 1 measured peak cross section of a transition metal's compound, BEB on Hartree–Fock's levels is off by 0.30 Å² (2.0%), but that is too few to judge. BEB on G₀W₀'s levels is off by 9.7%.", "The rates, and the cross sections away from the peak, aren't checked.", "On 23 measured first photoelectron bands of transition metals' compounds (mostly closed shells), G₀W₀ is off by a mean of 0.25 eV (2.6%) and at most 0.7 eV, which passes the limit of 5% that was set beforehand. Their deeper levels aren't checked.", "On 16 measured polarisabilities (of hydrides, halides, three metallocenes and OsO4), ωB97M-V is off by a mean of 0.31 Å³ (3.6%), which passes the limit of 6% that was set beforehand, as do its trends. It had no case like this one, so this counts as unchecked."], "vertical_ionisation_energy_eV": {"ωB97M-V": 9.07, "PBE0-D3(BJ)": 8.76, "r²SCAN-D4": 8.62, "B2GP-PLYP-D3(BJ)": 8.9}, "Hartree–Fock_orbitals_[binding_eV,kinetic_eV,electrons]": [[10.6, 19.3, 4], [10.6, 29.6, 4], [11.7, 21.0, 2], [11.8, 29.8, 2], [15.3, 159.9, 2], [16.2, 167.0, 4, "moved to the ionisation energy"], [18.1, 53.6, 4], [18.5, 57.6, 4], [18.9, 54.1, 4], [19.2, 61.1, 4], [19.5, 49.3, 4], [19.7, 58.2, 2], [21.0, 53.2, 2], [23.3, 71.6, 6], [24.1, 57.9, 2], [27.0, 14.0, 4], [42.9, 78.6, 8], [76.3, 104.1, 6], [116.7, 56.4, 2], [311.0, 436.1, 8], [563.8, 794.4, 8]], "BEB_cross_section_Å²": {"10 eV": 0.0858, "12 eV": 1.09, "15 eV": 3.57, "20 eV": 7.06, "30 eV": 13.2, "50 eV": 18.9, "70 eV": 20.5, "100 eV": 20.5, "200 eV": 17.2, "500 eV": 10.6, "1000 eV": 6.61}, "its_peak": {"eV": 84, "Å²": 20.7}, "BEB_rate_coefficient_for_Maxwellian_electrons_m³_per_s": {"kT = 2 eV": {"value": 5.7e-16, "with_the_methods'_highest_and_lowest_ionisation_energies": [5.7e-16, 6.1e-16]}, "kT = 3 eV": {"value": 4.4e-15, "with_the_methods'_highest_and_lowest_ionisation_energies": [4.4e-15, 4.6e-15]}, "kT = 5 eV": {"value": 2.7e-14, "with_the_methods'_highest_and_lowest_ionisation_energies": [2.7e-14, 2.8e-14]}, "kT = 10 eV": {"value": 1.4e-13, "with_the_methods'_highest_and_lowest_ionisation_energies": [1.4e-13, 1.4e-13]}}, "on_G₀W₀'s_levels": {"G₀W₀_levels_[binding_eV,kinetic_eV,electrons,make-up]": [[9.2, 62.3, 4, "79% Br 4p, 21% Fe 3d"], [9.9, 20.1, 4, "96% Br 4p"], [10.6, 149.5, 2, "78% Fe 3d"], [10.8, 22.6, 2, "86% Br 4p"], [11.0, 130.6, 4, "70% Fe 3d"], [11.4, 52.3, 2, "66% Br 4p, 29% Fe 3d"], [15.8, 53.3, 4, "34% C 2s, 33% O 2p"], [16.1, 74.0, 2, "31% Fe 3d, 29% C 2s"], [17.4, 55.7, 10, "67% O 2p, 29% C 2p"], [17.7, 53.0, 6, "57% O 2p, 35% C 2p"], [18.2, 59.6, 2, "48% O 2p"], [20.2, 71.8, 6, "55% O 2p, 20% O 2s"], [20.7, 55.5, 2, "29% C 2s, 24% O 2p"], [23.1, 14.1, 4, "90% Br 4s"], [36.5, 79.8, 8, "57% O 2s"], [65.2, 103.7, 6, "98% Fe 3p", "DFT's"], [100.5, 56.2, 2, "96% Fe 3s", "DFT's"], [284.4, 435.3, 8, "99% C 1s", "DFT's"], [526.8, 793.7, 8, "100% O 1s", "DFT's"]], "BEB_cross_section_Å²": {"10 eV": 0.177, "12 eV": 1.63, "15 eV": 4.12, "20 eV": 8.16, "30 eV": 15.2, "50 eV": 21.3, "70 eV": 23.1, "100 eV": 23.0, "200 eV": 19.2, "500 eV": 11.9, "1000 eV": 7.36}, "its_peak": {"eV": 83, "Å²": 23.3}, "BEB_rate_coefficient_for_Maxwellian_electrons_m³_per_s": {"kT = 2 eV": 7.5e-16, "kT = 3 eV": 5.4e-15, "kT = 5 eV": 3.2e-14, "kT = 10 eV": 1.6e-13}, "agreement": "Its first level, at 9.21 eV, is 1% above ωB97M-V's vertical ionisation energy without its spin–orbit shift. Its peak is 12% above that on Hartree–Fock's levels, and its rate at kT = 3 eV is 22% above theirs."}, "in_ωB97M-V": {"dipole_moment_D": 0.0, "mean_polarisability_Å³": 18.9}, "atoms_in_ωB97X-D3(BJ)_Å": "Fe 0.000 0.000 0.000; Br -0.475 -0.139 2.352; Br 0.473 0.139 -2.353; C 0.294 -1.846 -0.047; O 0.469 -2.956 -0.075; C 1.809 0.280 0.381; O 2.897 0.447 0.610; C -1.809 -0.280 -0.381; O -2.897 -0.448 -0.609; C -0.294 1.846 0.047; O -0.469 2.956 0.075", "run_times": ["ωB97X-D3(BJ) relaxations of a neutral species, with its vibrations, and its single points in four functionals and with spin–orbit coupling, and its ions at that structure, its Hartree–Fock orbitals and its dipole in small fields, in PySCF (11 atoms): 5,728 s on 16 vCPUs (AMD EPYC).", "ωB97X-D3(BJ) single points of a neutral and its cation, with the neutral's Hartree–Fock orbitals and G0W0 levels, in PySCF (11 atoms): 496 s on 16 vCPUs (AMD EPYC)."]}